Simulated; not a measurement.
{"formula": "SiAsTe3", "space_group": "R-3", "property": "surface energy and band edges", "of": {"face": "(1 0 -1 7)", "termination": "Te, with Te (out of SiTe) at 0.95 Å, Si (out of SiTe) at 1.58 Å, As at 1.73 Å, Te at 1.88 Å and Te at 2.71 Å beneath it as cut"}, "method": {"name": "r²SCAN+rVV10 on a slab, with HSE06 for the band edges that are marked so", "program": "dft", "known_error": "In our tests on ten faces, ionisation energies were on average 0.4 eV off in HSE06 and 0.8 in r²SCAN, and up to 1.1 and 1.7 too low (MgO), and seven faces' affinities 0.3 and 0.4 eV off on average, and up to 0.9 and 1.2; the surface energy is untested."}, "notes": ["Layers, chains or molecules can stay where the learned potential left them, with forces under the limit, so the outer atoms' moves are unsure.", "The cut isn't flat, but goes round some atoms.", "The cut breaks 3.6 As–Te (2.90 to 2.97 Å) bonds per nm², for the two new faces together.", "The slab is bare and stoichiometric. A learned potential (PET-OMat) chose its cut and starting positions, from which r²SCAN+rVV10 relaxed it, with its middle held. A reconstruction may have been missed.", "The remaining notes are on the crystal's structure and ground state.", "Without spin–orbit coupling, a narrow gap in r²SCAN+rVV10 of a compound of Sb, Te, Hg or Tl can be too wide as well as too narrow.", "With spin–orbit coupling a gap in r²SCAN+rVV10 is usually too narrow, so it needn't be nearer the real one than the gap without."], "structure": {"cell": {"a": 6.964, "c": 21.235}, "sites": [["Si", "6c", 0, 0, 0.0537], ["As", "6c", 0, 0, 0.3317], ["Te", "18f", 0.0026, 0.3488, 0.9127]], "relaxed_in": "r²SCAN+rVV10", "starting_structure": "a guess, made by putting other elements into another crystal's structure, and relaxing or resizing it with learned potentials", "slab": {"atoms": 60, "thickness_A": 16.3, "surface_cell": {"a": 6.96, "b": 16.13, "gamma": 102.5}}}, "values": {"surface_energy_J_per_m2": 0.29, "ionisation_energy_eV": 4.9, "electron_affinity_eV": 4.12, "ionisation_energy_hse06_eV": 5.03, "electron_affinity_hse06_eV": 4.01, "gap_at_face_eV": 0.78, "tensile_surface_stress_averaged_over_directions_N_per_m": 0.2, "outer_atoms_move_out_from_slab_middle_A": {"Te": 0.0}}, "ground_state": {"method": "r²SCAN+rVV10", "program": "dft", "energy_above_hull_meV_per_atom": 2, "magnetic_order": "none"}, "notes_on_the_results": {"notes": ["The values leave out spin–orbit coupling, which takes the crystal's gap from 0.78 to 0.67 eV, and can move both band edges."]}, "run_times": {"this_property": ["The learned potential PET-OMat, first guess at the structure, which DFT may not use (10 atoms): 15 s on 4 vCPUs (AMD EPYC).", "The learned potential PET-OMat, screening and relaxations of candidate slabs, 3 runs (at most 128 atoms): from 68 s (1 face) to 4.4 min (14 faces) on 16 vCPUs (AMD EPYC), summing to 7.3 min.", "r²SCAN+rVV10 relaxation in a fixed cell, 6 runs (cell with vacuum): from 12 s (20 atoms, 16 k-points, 5 steps) to 2.1 min (60 atoms, 8 k-points, 8 steps) on 16 vCPUs (AMD EPYC), summing to 6.3 min.", "r²SCAN+rVV10 single point, 9 runs: from 10 s (20 atoms, 25 k-points, cell with vacuum) to 49 s (50 atoms, 15 k-points, cell with vacuum) on 16 vCPUs, summing to 3.8 min.", "r²SCAN+rVV10 single point, 3 runs: from 11 s (10 atoms, 5×5×5 k-mesh) to 28 s (10 atoms, 135 k-points) on 4 vCPUs (AMD EPYC), summing to 56 s.", "r²SCAN+rVV10 single point with band energies, 3 runs (cell with vacuum): from 18 s (30 atoms, 25 k-points, bands at 8 k-points) to 1.7 min (60 atoms, 10 k-points, bands at 17 k-points) on 16 vCPUs (AMD EPYC), summing to 3.0 min.", "r²SCAN+rVV10 single point with band energies, 2 runs (10 atoms, bands at 1 k-point): 9 s (4×4×4 k-mesh) and 10 s (81 k-points) on 4 vCPUs (AMD EPYC).", "HSE06 single point with band energies (10 atoms, 4×4×4 k-mesh, bands at 2 k-points): 38 s on 16 vCPUs (AMD EPYC).", "HSE06 single point, 2 runs (cell with vacuum): 3.1 min (20 atoms, 9 k-points) and 77 min (30 atoms, 6 k-points) on 16 vCPUs (AMD EPYC).", "HSE06 single point (40 atoms, 3 k-points, cell with vacuum): 14 min on 32 vCPUs (AMD EPYC).", "Together these used 35 vCPU-hours.", "These runs were for 3 cuts of its faces together."]}}